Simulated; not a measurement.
{"formula": "CsK2InAs2", "space_group": "Ibam", "property": "Bader charges", "method": {"name": "r²SCAN+rVV10, with Bader's analysis of the density", "program": "our DFT code", "known_error": "In our tests on over 100 crystals, our DFT code's and VASP's mean charges of an element differed by 0.01 e in the median, and by about 0.3 e at most, in perchlorates, where our DFT code's match a calculation with all the electrons."}, "notes": ["A Bader charge is not an oxidation state: in a salt it's usually smaller, and in an alloy it also counts how the atoms share the space.", "Our own script averages the atoms' charges, and gives any maximum of the density on a bond between two like atoms of a non-metal or metalloid to those atoms."], "caution": "The crystal's structure or ground state is in some doubt; see the notes after the results.", "structure": {"cell": {"a": 8.684, "b": 13.983, "c": 7.124}, "sites": [["Cs", "4a", 0, 0, 0.25], ["K", "8j", 0.1797, 0.3172, 0], ["In", "4b", 0.5, 0, 0.25], ["As", "8j", 0.1752, 0.5997, 0]], "relaxed_in": "r²SCAN+rVV10", "starting_structure": "a calculated one from the Open Quantum Materials Database"}, "values": {"mean_charges_e": {"Cs": 0.67, "K": 0.76, "In": 0.62, "As": -1.41}, "mean_basin_volumes_Å3": {"Cs": 41.6, "K": 26.0, "In": 22.7, "As": 49.1}}, "ground_state": {"method": "r²SCAN+rVV10", "program": "our DFT code", "energy_above_hull_meV_per_atom": 51, "magnetic_order": "none"}, "notes_on_the_results": {"notes": ["The remaining notes are on the crystal's structure and ground state.", "At its size, the gap in r²SCAN+rVV10 is typically 20 to 40% too narrow, by our tests, and can be under half the real one."]}, "run_times": {"this_property": ["Our DFT code, r²SCAN+rVV10 single point with Bader charges (12 atoms, 120 k-points): 56 s on 4 vCPUs (Intel Xeon)."]}}